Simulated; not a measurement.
{"formula": "SrFeP2O7", "space_group": "P2_1/c", "property": "effective masses", "method": {"name": "r²SCAN+U without spin–orbit coupling or phonons, as the bare bands' conductivity masses, averaged over each edge's carriers at 300 K", "program": "The DFT code and BoltzTraP2 26.3.1"}, "notes": ["A carrier's mass is the harmonic mean over directions.", "The distance to the next band is the least at one k-point, among the states within 0.1 eV of the edge.", "The moments are held in their order, which a real crystal may have lost at 300 K. Another order, even of nearly the same energy, can halve or double a heavy mass.", "Values are capped at 50 mₑ. A heavier mass is only rough, and the interpolation's noise can make it far too light.", "These masses can depend strongly on the U, and with the same U two codes differed by a quarter in one of our tests. Real carriers in such a crystal may hop as small polarons, which are left out.", "Coordinates of k are in the reciprocal axes of the conventional cell.", "The remaining notes are on the crystal's structure and ground state.", "In our tests on oxides, the gap in r²SCAN with a U missed measured ones by 0.5 eV on average, and was about as often too wide as too narrow.", "r²SCAN+U can choose the wrong magnetic order, or give one to a crystal that really has none."], "caution": "Some of these results are doubtful; see the notes after them.", "values": {"electron_mass_mₑ": "over 50", "electron_masses_by_direction_mₑ": {"at 6° from a": "over 50", "at 6° from the normal to the ab plane": "over 50", "along b": "over 50"}, "electron_density_of_states_mass_mₑ": 28, "effective_density_of_conduction_states_at_300_K_per_cm3": 3.7e+21, "conduction_bottom_at": "zone-boundary point k = (0.5, 0.5, 0)", "distance_to_the_next_conduction_band_of_its_spin_eV": 0.0, "hole_mass_mₑ": 47, "hole_masses_by_direction_mₑ": {"at 4° from the normal to the bc plane": 21, "at 4° from c": "over 50", "along b": "over 50"}, "hole_density_of_states_mass_mₑ": 19, "effective_density_of_valence_states_at_300_K_per_cm3": 2.1e+21, "valence_top_at": "zone-boundary point k = (0, 0.5, 0)", "distance_to_the_next_valence_band_of_its_spin_eV": 0.0}, "structure": {"cell": {"a": 5.378, "b": 8.264, "c": 13.79, "beta": 112.6}, "sites": [["Sr", "4e", 0.0644, 0.161, 0.2782], ["Fe", "4e", 0.4262, 0.1498, 0.6055], ["P", "4e", 0.2056, 0.6995, 0.0188], ["P", "4e", 0.4129, 0.5366, 0.6644], ["O", "4e", 0.0615, 0.1687, 0.4703], ["O", "4e", 0.1985, 0.6839, 0.9078], ["O", "4e", 0.2819, 0.6197, 0.7318], ["O", "4e", 0.2857, 0.0602, 0.7943], ["O", "4e", 0.2865, 0.6144, 0.5489], ["O", "4e", 0.3266, 0.1397, 0.151], ["O", "4e", 0.4322, 0.5976, 0.0977]], "relaxed_in": "r²SCAN+U (U = 2.5 eV on Fe)", "starting_structure": "a measured one from the Crystallography Open Database"}, "ground_state": {"method": "r²SCAN+U", "program": "dft", "energy_above_hull_meV_per_atom": 0, "magnetic_order": "antiferromagnetic"}, "notes_on_the_results": {"notes": ["Electrons, whose edge lies at the zone-boundary point k = (0.5, 0.5, 0): 140 mₑ at 6° from a, 480 at 6° from the normal to the ab plane and 1600 along b, with a harmonic mean of 310. Their density-of-states mass, with all bands and valleys, is 28.0 mₑ. At the edge's own wavevector, the next band of its spin lies 0.02 eV higher. Among the states within 0.1 eV of the edge, that vertical distance falls to zero.", "Holes, whose edge lies at the zone-boundary point k = (0, 0.5, 0): 21.1 mₑ at 4° from the normal to the bc plane, 60 at 4° from c and over 83000 along b, with a harmonic mean of 47.0. Their density-of-states mass, with all bands and valleys, is 19.3 mₑ. At the edge's own wavevector, the next band of its spin lies 0.03 eV lower. Among the states within 0.1 eV of the edge, that vertical distance falls to zero.", "The interpolation failed our checks on a uniform k-mesh of 96 points, so these masses are from one of 288, with any finer points near the band edges."], "on_the_method": {"known_error": "We have no test on magnets or on bands as narrow as its electrons' and holes', whose masses depend strongly on the functional and the U, and whose real carriers often hop as small polarons."}}, "run_times": {"this_property": ["r²SCAN+U single point with band energies, 9 runs (44 atoms, 72 k-points, spin-polarised): from 83 s (bands at 1 k-point) to 9.0 min (bands at 320 k-points) on 16 vCPUs (AMD EPYC), summing to 46 min.", "BoltzTraP2, band interpolation and Boltzmann transport, 2 runs (44 atoms, 14 bands): 4 s (48 irreducible k-points) and 4 s (154 irreducible k-points) on 4 vCPUs (Intel Xeon).", "Together these used 12 vCPU-hours."]}}